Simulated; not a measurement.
{"formula": "Sb2TeBr", "space_group": "R-3m", "property": "spin–orbit splittings at the band edges", "method": {"name": "r²SCAN with spin–orbit coupling", "program": "dft", "known_error": "In our tests on 11 semiconductors with no atom heavier than tellurium, r²SCAN's split-off energies were typically 5% under the measured ones (in Carrier and Wei, arXiv:cond-mat/0403409), while its gaps are usually too narrow, and its spin splittings have had only one test against measurement (Sakano et al., arXiv:1205.3005)."}, "notes": ["The bands, and so the gap, were made self-consistent with spin–orbit coupling, with no atom moved.", "The remaining notes are on the crystal's structure and ground state.", "Without spin–orbit coupling, a narrow gap in r²SCAN+rVV10 of a compound of Sb, Te, Hg or Tl can be too wide as well as too narrow.", "With spin–orbit coupling a gap in r²SCAN+rVV10 is usually too narrow, so it needn't be nearer the real one than the gap without."], "structure": {"cell": {"a": 4.182, "c": 53.519}, "sites": [["Sb", "6c", 0, 0, 0.0621], ["Sb", "6c", 0, 0, 0.1814], ["Te", "6c", 0, 0, 0.3033], ["Br", "6c", 0, 0, 0.4294]], "relaxed_in": "r²SCAN+rVV10", "starting_structure": "a calculated one, made by putting other elements into a structure from the Materials Project or the Crystallography Open Database and relaxing it with the learned potential PET-OMat"}, "values": {"r²SCAN_gap_without_the_coupling_eV": 0.15, "r²SCAN_gap_with_the_coupling_eV": 0.0}, "ground_state": {"method": "r²SCAN+rVV10", "program": "dft", "energy_above_hull_meV_per_atom": 29, "magnetic_order": "none"}, "notes_on_the_results": {"notes": ["With the coupling any gap is under 0.05 eV in this functional, so there are no band edges to tell of.", "The remaining notes are on the crystal's structure and ground state.", "Spin–orbit coupling takes the ground state's density of states at the Fermi level from 0.00 to 0.03 per eV per atom."]}, "run_times": {"this_property": ["r²SCAN single point, 2 runs (8 atoms): 9 s (169 k-points) and 13 s (49 k-points) on 4 vCPUs (Intel Xeon).", "r²SCAN single point with band energies, 4 runs (8 atoms, 100 k-points): from 9 s (bands at 17 k-points) to 13 s (bands at 64 k-points) on 4 vCPUs (Intel Xeon), summing to 44 s.", "r²SCAN+SOC single point with band energies (8 atoms, 64 k-points, with a search for the band edges over many further k-points): 9 s on 16 vCPUs (AMD EPYC).", "Together these used 6.8 vCPU-minutes."]}}